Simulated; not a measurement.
{"formula": "Li2PbNpO6", "space_group": "R3", "property": "effective masses", "method": {"name": "r²SCAN without spin–orbit coupling or phonons, as the bare bands' conductivity masses, averaged over each edge's carriers at 300 K", "program": "The DFT code and BoltzTraP2 26.3.1"}, "notes": ["A carrier's mass is the harmonic mean over directions.", "The distance to the next band is the least at one k-point, among the states within 0.1 eV of the edge.", "The moments are held in their order, which a real crystal may have lost at 300 K. Another order, even of nearly the same energy, can halve or double a heavy mass.", "Values are capped at 50 mₑ. A heavier mass is only rough, and the interpolation's noise can make it far too light.", "In reality an actinide's 5f bands are much changed by spin–orbit coupling and by correlation, which are left out, so the figures for any edge that is made of them are only a rough guide.", "The remaining notes are on the crystal's structure and ground state.", "A partly filled 5f shell has several states in r²SCAN, and a calculation can end in one that is up to 0.1 eV per atom above the lowest, with another gap and another ranking of the magnetic orders.", "The ground state's moments on neptunium are the spins alone, without the orbital moments that spin–orbit coupling brings. The real moments on neptunium, and their order, may be quite different, or they may vanish.", "r²SCAN puts the filled 5f levels of neptunium too high and the empty ones too low, so the real gap may be much wider than r²SCAN's, as it was by 1.5 to 2 eV in our tests of three dioxides.", "r²SCAN can choose the wrong magnetic order, or give one to a crystal that really has none."], "caution": "Some of these results are doubtful; see the notes after them.", "structure": {"cell": {"a": 5.342, "c": 14.583}, "sites": [["Li", "3a", 0, 0, 0], ["Li", "3a", 0, 0, 0.4897], ["Pb", "3a", 0, 0, 0.2141], ["Np", "3a", 0, 0, 0.7111], ["O", "9b", 0.0249, 0.6859, 0.7858], ["O", "9b", 0.0303, 0.3578, 0.2911]], "relaxed_in": "r²SCAN", "starting_structure": "a calculated one from the Alexandria database"}, "values": {"electron_mass_mₑ": 1.4, "electron_masses_by_direction_mₑ": {"in the ab plane": 1.8, "along c": 0.92}, "electron_density_of_states_mass_mₑ": 1.4, "effective_density_of_conduction_states_at_300_K_per_cm3": 4.3e+19, "distance_to_the_next_conduction_band_of_its_spin_eV": 0.76, "hole_mass_mₑ": "over 50", "hole_masses_by_direction_mₑ": {"in the ab plane": "over 50", "along c": "over 50"}, "hole_density_of_states_mass_mₑ": 35, "effective_density_of_valence_states_at_300_K_per_cm3": 5.2e+21, "distance_to_the_next_valence_band_of_its_spin_eV": 0.44}, "ground_state": {"method": "r²SCAN", "program": "dft", "energy_above_hull_meV_per_atom": 45, "magnetic_order": "antiferromagnetic", "kind_of_order_is_decided_in_this_method": false}, "notes_on_the_results": {"notes": ["Holes: 590 mₑ in the ab plane and 79000 along c, with a harmonic mean of 880. Their density-of-states mass, with all bands and valleys, is 35.1 mₑ. At the edge's own wavevector, the next band of its spin lies 0.94 eV lower. Among the states within 0.1 eV of the edge, that vertical distance falls to about 0.44 eV.", "HSE06 puts a band edge in another valley, so the masses may differ from these.", "The gap of these bands, 1.18 eV, is well under HSE06's, 2.64, so their edges may be other states than the real ones, or have other shapes.", "The magnetic cell is twice as large as the crystal's primitive cell. That folds the bands, so the next band can be the same one, brought from another wavevector.", "The remaining notes are on the crystal's structure and ground state.", "The magnetic order is undecided, since the lowest states are too close to rank with confidence.", "The gap depends on the order: in r²SCAN and on the same k-points, another state, with a net moment of 1.0 μB per formula unit, has a gap that is 0.18 eV narrower."], "on_the_method": {"known_error": "We have no test on magnets or on bands as narrow as its holes', whose masses depend strongly on the functional, and whose real carriers often hop as small polarons."}}, "run_times": {"this_property": ["r²SCAN single point with band energies, 6 runs (20 atoms, 196 k-points, spin-polarised): from 35 s (bands at 1 k-point) to 2.5 min (bands at 139 k-points) on 16 vCPUs, summing to 8.9 min.", "BoltzTraP2, band interpolation and Boltzmann transport (20 atoms, 6 bands, 267 irreducible k-points): 5 s on 4 vCPUs (AMD EPYC).", "Together these used 2.4 vCPU-hours."]}}